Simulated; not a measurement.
{"material": "TaNi₃ on GaSb(110)", "family": "metallic compounds on III–V and II–VI semiconductors", "design": {"semiconductor": "GaSb", "face": "(110)", "contact": "TaNi3"}, "name": "TaNi₃ on GaSb(110)", "semiconductor": "GaSb", "semiconductor_face": "(110)", "contact": "TaNi3", "contact_structure": "relaxed from COD 1522612", "contact_space_group": "I4/mmm", "spin": "none, so any magnetic order is left out", "terminating_element": null, "segregated_element": null, "method": "Periodic cells of alternating semiconductor and contact, each with two interfaces and its own orientation of the contact, which takes the strain. The learned potential PET-MAD chose each cell's endings and arrangement. Our DFT code then relaxed all but the semiconductor's middle in r²SCAN (PAW, 480 eV). A barrier joins r²SCAN's Fermi level to the bulk's HSE06 band edges through the electrostatic potential in that middle, with spin–orbit coupling in the valence edge. It and the interface energy are means of the cell's two interfaces. The interface energy is against the bulk semiconductor and the strained contact, whose strain energy is the learned potential's, at the chemical potentials given, and against the pure element for any added atoms. A relaxation has settled once its forces are under 0.12 eV/Å and the next step promises under 0.03 eV, or once they are under 0.35 eV/Å and two steps have gained under 0.03 eV.", "check_against_measurements": {"summary": "This method failed its comparison with measurements on such contacts. Against 47 published barriers of cleanly laid contacts on III–V crystals, nearly all pure metals and two on an antimony-covered face, it was 0.30 eV off (root mean square), and 0.19 eV too low on average. The difference between two contacts on one crystal was 0.22 eV off, which is worse than the 0.17 eV of predicting none, though the difference between two semiconductors under one metal did beat that. These compounds, the ordered alloys and interface energies are unchecked. So these values are this method's, and aren't known to be a real contact's.", "properties": {}}, "notes": ["every interface is clean and at 0 K; the search lets the outer 3 to 4 Å of each crystal mix, which for a reactive metal can take up most or all of the contact, as that may be only 11 Å thick", "the search is short and can miss the lowest arrangement, and the barriers have no image lowering or band bending", "the k-mesh is shifted to leave out the zone's centre, so states at a band's very edge aren't sampled; a negative barrier means that the Fermi level lies in the band, and its size is rough", "VASP supplied the band edges' small steps from the k-mesh to the true extrema, and the spin–orbit shift"], "caution": "Some of these results are doubtful; see the notes after them.", "electron_barrier_eV": 0.26, "hole_barrier_eV": 0.28, "hse06_band_gap_eV": 0.54, "interface_energy_J_per_m2": 0.85, "values_are": "means over the cells", "cells_without_a_result": 0, "barrier_standard_error_eV": 0.07, "barrier_standard_error_is": "from the 0.14 eV by which such a contact's cells usually scatter", "chemical_potentials_against_the_elements_eV": {"Ga": -0.23, "Sb": -0.23, "Ta": -0.68, "Ni": -0.23}, "cells": [{"contact_face": "(001)", "contact_strains_percent": [4.3, -1.6], "area_angstrom2": 79.8, "formula": "Ga39Ni87Sb39Ta24", "electron_barrier_eV": 0.24, "hole_barrier_eV": 0.3, "interface_energy_J_per_m2": 0.78, "k_mesh": [4, 4, 1], "largest_force_eV_per_angstrom": 0.044, "relaxation_settled": true, "thickest_mixed_layer_angstrom": 0.5, "contact_atoms": 111, "contact_atoms_over_3.6_angstrom_from_the_semiconductors": 74, "structure_from_the_learned_potential": {"lattice_angstrom": [[4.336, 6.132, 0.0], [-8.672, 6.132, 0.0], [3.001, 1.984, 44.471]], "species": ["Ta", "Ta", "Ta", "Ni", "Ta", "Ni", "Ta", "Ni", "Ta", "Ni", "Ni", "Ni", "Ni", "Ni", "Ni", "Ni", "Ni", "Ni", "Ni", "Ni", "Ni", "Ni", "Ni", "Ni", "Ga", "Ga", "Ga", "Sb", "Sb", "Ni", "Sb", "Sb", "Ga", "Sb", "Ga", "Sb", "Ga", "Sb", "Sb", "Sb", "Ga", "Ga", "Ga", "Sb", "Sb", "Sb", "Ga", "Ga", "Ga", "Sb", "Sb", "Sb", "Ga", "Ga", "Ga", "Sb", "Sb", "Sb", "Ga", "Ga", "Ga", "Sb", "Sb", "Sb", "Ga", "Ga", "Ga", "Sb", "Sb", "Sb", "Ga", "Ga", "Ga", "Sb", "Sb", "Sb", "Ga", "Ga", "Ga", "Sb", "Sb", "Sb", "Ga", "Ga", "Ga", "Ga", "Ga", "Ga", "Sb", "Sb", "Sb", "Sb", "Ga", "Sb", "Sb", "Ga", "Ga", "Ni", "Ni", "Sb", "Sb", "Sb", "Ga", "Ga", "Ga", "Ni", "Ni", "Ni", "Ni", "Ni", "Ni", "Ni", "Ni", "Ni", "Ni", "Ni", "Ni", "Ni", "Ni", "Ni", "Ni", "Ta", "Ni", "Ta", "Ta", "Ta", "Ni", "Ta", "Ta", "Ni", "Ni", "Ni", "Ni", "Ni", "Ni", "Ni", "Ni", "Ni", "Ni", "Ni", "Ni", "Ni", "Ni", "Ni", "Ni", "Ni", "Ni", "Ta", "Ta", "Ta", "Ta", "Ta", "Ta", "Ni", "Ni", "Ni", "Ni", "Ni", "Ni", "Ni", "Ni", "Ni", "Ni", "Ni", "Ni", "Ni", "Ni", "Ni", "Ni", "Ni", "Ni", "Ta", "Ta", "Ta", "Ta", "Ta", "Ta", "Ni", "Ni", "Ni", "Ni", "Ni", "Ni", "Ni", "Ni", "Ni", "Ni", "Ni", "Ni"], "cartesian_positions_angstrom": [[-1.116, 6.171, -15.687], [-0.391, 1.067, -15.69], [1.774, 4.13, -15.686], [1.404, 6.7, -15.672], [-3.318, 3.117, -15.683], [-0.759, 3.614, -15.669], [-4.026, 8.22, -15.659], [-6.535, 7.709, -15.645], [-6.176, 5.149, -15.648], [-3.677, 5.673, -15.634], [-1.495, 8.714, -15.637], [-4.371, 10.785, -15.611], [-2.226, 4.648, -13.932], [0.355, 5.152, -13.919], [-1.849, 2.108, -13.922], [0.665, 2.618, -13.889], [2.827, 5.713, -13.887], [-2.947, 9.748, -13.864], [-2.599, 7.14, -13.853], [-0.009, 7.694, -13.858], [-7.617, 6.204, -13.852], [-5.466, 9.282, -13.848], [-5.076, 6.672, -13.831], [-4.743, 4.115, -13.821], [-0.856, 3.609, -12.351], [-4.386, 10.887, -12.331], [-3.556, 5.62, -12.21], [-6.547, 7.763, -12.099], [-1.598, 8.572, -12.095], [-0.938, 6.022, -11.977], [1.551, 6.849, -11.99], [-0.164, 4.693, -9.865], [-2.211, 2.856, -9.902], [-4.168, 4.693, -9.751], [2.052, 3.103, -9.751], [-4.383, 10.696, -9.716], [-2.086, 9.427, -9.592], [-6.518, 7.666, -7.606], [2.158, 7.654, -7.609], [-2.115, 7.701, -7.596], [0.005, 6.128, -7.575], [-4.288, 6.191, -7.569], [4.321, 6.162, -7.564], [-4.336, 4.599, -5.42], [-4.336, 10.731, -5.42], [0.0, 4.599, -5.42], [-2.168, 9.198, -5.42], [-6.504, 9.198, -5.42], [-2.168, 3.066, -5.42], [-2.168, 7.665, -3.252], [-6.504, 7.665, -3.252], [-2.168, 1.533, -3.252], [-4.336, 6.132, -3.252], [-4.336, 12.264, -3.252], [0.0, 6.132, -3.252], [-4.336, 4.599, -1.084], [-4.336, 10.731, -1.084], [0.0, 4.599, -1.084], [-2.168, 9.198, -1.084], [-6.504, 9.198, -1.084], [-2.168, 3.066, -1.084], [-2.168, 7.665, 1.084], [-6.504, 7.665, 1.084], [-2.168, 1.533, 1.084], [-4.336, 6.132, 1.084], [4.336, 6.132, 1.084], [0.0, 6.132, 1.084], [-4.336, 4.599, 3.252], [-4.336, 10.731, 3.252], [0.0, 4.599, 3.252], [-2.168, 9.198, 3.252], [-6.504, 9.198, 3.252], [-2.168, 3.066, 3.252], [-2.168, 7.665, 5.42], [-6.504, 7.665, 5.42], [-2.168, 1.533, 5.42], [-4.336, 6.132, 5.42], [4.336, 6.132, 5.42], [0.0, 6.132, 5.42], [-4.332, 10.725, 7.582], [-0.017, 4.595, 7.588], [-4.339, 4.593, 7.593], [2.16, 3.076, 7.589], [-2.175, 3.049, 7.595], [-2.17, 9.19, 7.605], [-8.62, 6.167, 9.708], [-4.341, 6.179, 9.72], [-0.034, 6.152, 9.732], [2.167, 7.616, 9.75], [-6.492, 7.702, 9.792], [-2.18, 7.683, 9.82], [-4.416, 10.658, 11.804], [-2.169, 3.124, 11.808], [-4.339, 4.589, 11.862], [-0.01, 4.594, 11.875], [2.082, 3.006, 12.015], [-2.196, 9.173, 12.018], [-3.402, 9.706, 14.063], [-2.988, 4.628, 14.083], [-3.146, 7.166, 14.194], [-8.184, 6.186, 14.257], [-2.493, 1.98, 14.256], [-6.071, 9.114, 14.414], [-0.308, 5.097, 14.457], [-5.365, 4.109, 14.468], [-4.992, 10.712, 15.986], [-1.384, 3.566, 15.992], [0.774, 6.614, 16.007], [-1.752, 6.126, 16.028], [-4.614, 8.167, 16.034], [1.165, 4.063, 16.038], [-1.01, 1.008, 16.043], [-2.086, 8.672, 16.047], [-3.914, 3.062, 16.049], [-6.797, 5.107, 16.061], [-4.286, 5.642, 16.069], [-7.132, 7.664, 16.072], [-0.299, 5.101, 17.783], [-6.061, 9.194, 17.8], [-5.351, 4.076, 17.814], [-2.458, 2.024, 17.81], [2.237, 5.601, 17.827], [-8.254, 6.126, 17.816], [-3.548, 9.704, 17.835], [0.063, 2.555, 17.837], [-0.654, 7.651, 17.842], [-3.178, 7.145, 17.826], [-2.824, 4.583, 17.838], [-5.709, 6.636, 17.861], [-1.736, 6.114, 19.658], [1.15, 4.079, 19.651], [-4.626, 8.172, 19.662], [-3.902, 3.052, 19.657], [-1.019, 1.01, 19.658], [-6.804, 5.097, 19.659], [-1.378, 3.567, 19.666], [-7.164, 7.66, 19.672], [-4.263, 5.604, 19.674], [0.794, 6.626, 19.666], [-4.993, 10.721, 19.667], [-2.101, 8.677, 19.669], [-2.82, 4.586, 21.49], [0.068, 2.546, 21.488], [-5.714, 6.634, 21.483], [-0.652, 7.652, 21.484], [2.235, 5.61, 21.488], [-3.546, 9.7, 21.49], [-5.352, 4.075, 21.489], [-2.46, 2.031, 21.491], [-8.245, 6.122, 21.491], [-3.182, 7.142, 21.489], [-0.292, 5.097, 21.492], [-6.077, 9.189, 21.491], [-4.269, 5.608, 23.31], [-1.379, 3.564, 23.317], [-7.158, 7.653, 23.314], [-2.099, 8.674, 23.311], [0.789, 6.63, 23.316], [-4.992, 10.719, 23.316], [-3.908, 3.052, 23.321], [-1.017, 1.009, 23.325], [-6.797, 5.097, 23.32], [-1.739, 6.119, 23.322], [1.152, 4.075, 23.326], [-4.629, 8.163, 23.32], [-5.352, 4.076, 25.145], [-2.464, 2.033, 25.145], [-8.238, 6.118, 25.144], [-3.184, 7.141, 25.142], [-0.298, 5.1, 25.146], [-6.07, 9.183, 25.147], [-3.542, 9.693, 25.144], [-0.658, 7.654, 25.147], [2.234, 5.608, 25.148], [-5.709, 6.628, 25.145], [-2.83, 4.587, 25.146], [0.069, 2.542, 25.147], [-6.79, 5.093, 26.968], [-3.915, 3.054, 26.973], [-1.015, 1.005, 26.96], [-4.62, 8.153, 26.973], [-1.751, 6.122, 26.969], [1.149, 4.076, 26.962], [-2.104, 8.671, 26.982], [0.782, 6.633, 26.981], [-4.983, 10.712, 26.972], [-4.27, 5.606, 26.991], [-1.387, 3.564, 26.971], [-7.15, 7.648, 26.977]]}, "structure_relaxed_in_r2scan": {"lattice_angstrom": [[4.336, 6.132, 0.0], [-8.672, 6.132, 0.0], [3.013, 1.977, 44.495]], "species": ["Ta", "Ta", "Ta", "Ni", "Ta", "Ni", "Ta", "Ni", "Ta", "Ni", "Ni", "Ni", "Ni", "Ni", "Ni", "Ni", "Ni", "Ni", "Ni", "Ni", "Ni", "Ni", "Ni", "Ni", "Ga", "Ga", "Ga", "Sb", "Sb", "Ni", "Sb", "Sb", "Ga", "Sb", "Ga", "Sb", "Ga", "Sb", "Sb", "Sb", "Ga", "Ga", "Ga", "Sb", "Sb", "Sb", "Ga", "Ga", "Ga", "Sb", "Sb", "Sb", "Ga", "Ga", "Ga", "Sb", "Sb", "Sb", "Ga", "Ga", "Ga", "Sb", "Sb", "Sb", "Ga", "Ga", "Ga", "Sb", "Sb", "Sb", "Ga", "Ga", "Ga", "Sb", "Sb", "Sb", "Ga", "Ga", "Ga", "Sb", "Sb", "Sb", "Ga", "Ga", "Ga", "Ga", "Ga", "Ga", "Sb", "Sb", "Sb", "Sb", "Ga", "Sb", "Sb", "Ga", "Ga", "Ni", "Ni", "Sb", "Sb", "Sb", "Ga", "Ga", "Ga", "Ni", "Ni", "Ni", "Ni", "Ni", "Ni", "Ni", "Ni", "Ni", "Ni", "Ni", "Ni", "Ni", "Ni", "Ni", "Ni", "Ta", "Ni", "Ta", "Ta", "Ta", "Ni", "Ta", "Ta", "Ni", "Ni", "Ni", "Ni", "Ni", "Ni", "Ni", "Ni", "Ni", "Ni", "Ni", "Ni", "Ni", "Ni", "Ni", "Ni", "Ni", "Ni", "Ta", "Ta", "Ta", "Ta", "Ta", "Ta", "Ni", "Ni", "Ni", "Ni", "Ni", "Ni", "Ni", "Ni", "Ni", "Ni", "Ni", "Ni", "Ni", "Ni", "Ni", "Ni", "Ni", "Ni", "Ta", "Ta", "Ta", "Ta", "Ta", "Ta", "Ni", "Ni", "Ni", "Ni", "Ni", "Ni", "Ni", "Ni", "Ni", "Ni", "Ni", "Ni"], "cartesian_positions_angstrom": [[-1.13, 6.175, -15.694], [-0.408, 1.08, -15.697], [1.764, 4.149, -15.695], [1.39, 6.711, -15.662], [-3.322, 3.13, -15.686], [-0.77, 3.625, -15.658], [-4.033, 8.23, -15.665], [-6.545, 7.722, -15.625], [-6.191, 5.156, -15.65], [-3.694, 5.68, -15.609], [-1.502, 8.723, -15.611], [-4.382, 10.797, -15.59], [-2.231, 4.65, -13.924], [0.338, 5.177, -13.918], [-1.852, 2.125, -13.915], [0.669, 2.633, -13.892], [2.802, 5.741, -13.882], [-2.96, 9.756, -13.863], [-2.6, 7.15, -13.855], [-0.009, 7.704, -13.854], [-7.62, 6.238, -13.846], [-5.487, 9.287, -13.842], [-5.097, 6.703, -13.823], [-4.758, 4.116, -13.817], [-0.836, 3.63, -12.365], [-4.412, 10.905, -12.338], [-3.579, 5.626, -12.222], [-6.57, 7.804, -12.093], [-1.598, 8.602, -12.123], [-0.937, 6.026, -11.911], [1.548, 6.875, -11.985], [-0.174, 4.659, -9.818], [-2.193, 2.826, -9.902], [-4.155, 4.678, -9.763], [2.045, 3.1, -9.737], [-4.367, 10.665, -9.719], [-2.063, 9.383, -9.585], [-6.51, 7.659, -7.599], [2.17, 7.655, -7.597], [-2.1, 7.678, -7.574], [0.025, 6.112, -7.569], [-4.284, 6.177, -7.577], [4.328, 6.147, -7.577], [-4.336, 4.599, -5.42], [-4.336, 10.731, -5.42], [0.0, 4.599, -5.42], [-2.168, 9.198, -5.42], [-6.504, 9.198, -5.42], [-2.168, 3.066, -5.42], [-2.168, 7.665, -3.252], [-6.504, 7.665, -3.252], [-2.168, 1.533, -3.252], [-4.336, 6.132, -3.252], [-4.336, 12.264, -3.252], [0.0, 6.132, -3.252], [-4.336, 4.599, -1.084], [-4.336, 10.731, -1.084], [0.0, 4.599, -1.084], [-2.168, 9.198, -1.084], [-6.504, 9.198, -1.084], [-2.168, 3.066, -1.084], [-2.168, 7.665, 1.084], [-6.504, 7.665, 1.084], [-2.168, 1.533, 1.084], [-4.336, 6.132, 1.084], [4.336, 6.132, 1.084], [0.0, 6.132, 1.084], [-4.336, 4.599, 3.252], [-4.336, 10.731, 3.252], [0.0, 4.599, 3.252], [-2.168, 9.198, 3.252], [-6.504, 9.198, 3.252], [-2.168, 3.066, 3.252], [-2.168, 7.665, 5.42], [-6.504, 7.665, 5.42], [-2.168, 1.533, 5.42], [-4.336, 6.132, 5.42], [4.336, 6.132, 5.42], [0.0, 6.132, 5.42], [-4.326, 10.725, 7.57], [-0.011, 4.592, 7.585], [-4.343, 4.605, 7.589], [2.167, 3.072, 7.598], [-2.18, 3.06, 7.591], [-2.166, 9.19, 7.602], [-8.599, 6.185, 9.68], [-4.337, 6.179, 9.718], [-0.037, 6.138, 9.733], [2.172, 7.6, 9.718], [-6.476, 7.717, 9.802], [-2.178, 7.675, 9.793], [-4.392, 10.66, 11.726], [-2.172, 3.089, 11.777], [-4.338, 4.564, 11.817], [-0.024, 4.597, 11.88], [2.105, 3.034, 12.029], [-2.193, 9.182, 11.967], [-3.374, 9.683, 14.0], [-3.023, 4.655, 14.035], [-3.165, 7.169, 14.205], [-8.182, 6.14, 14.227], [-2.51, 2.027, 14.263], [-6.07, 9.098, 14.436], [-0.302, 5.098, 14.464], [-5.366, 4.112, 14.469], [-4.976, 10.705, 15.979], [-1.394, 3.564, 15.988], [0.784, 6.631, 15.988], [-1.766, 6.133, 16.025], [-4.6, 8.154, 16.044], [1.164, 4.059, 16.037], [-1.01, 0.997, 16.011], [-2.096, 8.676, 16.045], [-3.918, 3.071, 16.053], [-6.799, 5.102, 16.061], [-4.278, 5.642, 16.071], [-7.144, 7.633, 16.051], [-0.301, 5.104, 17.756], [-6.061, 9.192, 17.78], [-5.352, 4.073, 17.803], [-2.453, 2.027, 17.786], [2.233, 5.6, 17.813], [-8.262, 6.119, 17.792], [-3.546, 9.702, 17.838], [0.069, 2.552, 17.819], [-0.653, 7.652, 17.838], [-3.176, 7.144, 17.82], [-2.826, 4.588, 17.838], [-5.714, 6.632, 17.857], [-1.736, 6.115, 19.649], [1.15, 4.079, 19.632], [-4.628, 8.169, 19.654], [-3.9, 3.052, 19.647], [-1.019, 1.012, 19.638], [-6.805, 5.097, 19.65], [-1.375, 3.564, 19.655], [-7.167, 7.661, 19.663], [-4.262, 5.605, 19.671], [0.795, 6.626, 19.656], [-4.997, 10.722, 19.659], [-2.099, 8.674, 19.666], [-2.82, 4.585, 21.484], [0.068, 2.546, 21.482], [-5.716, 6.632, 21.476], [-0.651, 7.652, 21.475], [2.234, 5.608, 21.479], [-3.547, 9.699, 21.484], [-5.352, 4.075, 21.492], [-2.458, 2.031, 21.491], [-8.248, 6.122, 21.49], [-3.181, 7.141, 21.494], [-0.291, 5.095, 21.492], [-6.078, 9.19, 21.492], [-4.27, 5.608, 23.316], [-1.378, 3.565, 23.32], [-7.156, 7.652, 23.318], [-2.1, 8.674, 23.316], [0.789, 6.632, 23.319], [-4.992, 10.72, 23.32], [-3.906, 3.053, 23.329], [-1.017, 1.009, 23.333], [-6.797, 5.099, 23.33], [-1.737, 6.119, 23.33], [1.151, 4.076, 23.334], [-4.632, 8.164, 23.327], [-5.351, 4.076, 25.172], [-2.465, 2.032, 25.166], [-8.239, 6.12, 25.166], [-3.185, 7.141, 25.164], [-0.297, 5.101, 25.171], [-6.072, 9.184, 25.17], [-3.542, 9.693, 25.152], [-0.659, 7.655, 25.157], [2.236, 5.609, 25.156], [-5.708, 6.629, 25.156], [-2.828, 4.589, 25.156], [0.067, 2.544, 25.153], [-6.788, 5.096, 26.988], [-3.914, 3.057, 26.996], [-1.013, 1.009, 26.979], [-4.619, 8.156, 26.998], [-1.751, 6.125, 26.994], [1.149, 4.076, 26.981], [-2.105, 8.674, 27.015], [0.785, 6.635, 27.005], [-4.981, 10.713, 27.0], [-4.266, 5.608, 27.025], [-1.386, 3.568, 26.999], [-7.151, 7.653, 27.003]]}}, {"contact_face": "(110)", "contact_strains_percent": [-1.6, -4.5], "area_angstrom2": 106.4, "formula": "Ga54Ni102Sb52Ta30", "electron_barrier_eV": 0.25, "hole_barrier_eV": 0.29, "interface_energy_J_per_m2": 0.7, "k_mesh": [4, 2, 1], "largest_force_eV_per_angstrom": 0.04, "relaxation_settled": true, "thickest_mixed_layer_angstrom": 0.0, "contact_atoms": 132, "contact_atoms_over_3.6_angstrom_from_the_semiconductors": 84, "structure_from_the_learned_potential": {"lattice_angstrom": [[8.672, 0.0, 0.0], [0.0, 12.264, 0.0], [2.883, -4.1, 42.482]], "species": ["Ni", "Ni", "Ni", "Ni", "Ni", "Ni", "Ni", "Ni", "Ni", "Ni", "Ni", "Ni", "Ta", "Ta", "Ta", "Ta", "Ni", "Ta", "Ni", "Ni", "Ta", "Ni", "Ni", "Ni", "Ni", "Ni", "Ni", "Ni", "Ni", "Ni", "Ni", "Ni", "Ni", "Ni", "Ni", "Ni", "Ga", "Ga", "Ga", "Ga", "Sb", "Ga", "Sb", "Sb", "Sb", "Sb", "Sb", "Sb", "Sb", "Ga", "Ga", "Ga", "Ga", "Ga", "Ga", "Sb", "Sb", "Sb", "Sb", "Ga", "Ga", "Sb", "Sb", "Sb", "Ga", "Ga", "Sb", "Ga", "Ga", "Sb", "Sb", "Sb", "Sb", "Ga", "Ga", "Ga", "Ga", "Sb", "Sb", "Sb", "Sb", "Ga", "Ga", "Ga", "Ga", "Sb", "Sb", "Sb", "Sb", "Ga", "Ga", "Ga", "Ga", "Sb", "Sb", "Sb", "Sb", "Ga", "Ga", "Ga", "Ga", "Sb", "Sb", "Sb", "Sb", "Ga", "Ga", "Ga", "Ga", "Sb", "Sb", "Sb", "Sb", "Ga", "Ga", "Ga", "Ga", "Ga", "Sb", "Sb", "Ga", "Sb", "Sb", "Ga", "Ga", "Ga", "Ga", "Ga", "Ga", "Sb", "Sb", "Sb", "Sb", "Sb", "Sb", "Sb", "Ga", "Sb", "Ga", "Ga", "Ga", "Ga", "Ni", "Ni", "Ni", "Ni", "Ni", "Ni", "Ni", "Ni", "Ni", "Ni", "Ni", "Ni", "Ni", "Ni", "Ni", "Ta", "Ni", "Ni", "Ta", "Ni", "Ta", "Ta", "Ta", "Ta", "Ni", "Ni", "Ni", "Ni", "Ni", "Ni", "Ni", "Ni", "Ni", "Ni", "Ni", "Ni", "Ni", "Ni", "Ni", "Ni", "Ni", "Ni", "Ta", "Ta", "Ta", "Ta", "Ta", "Ta", "Ni", "Ni", "Ni", "Ni", "Ni", "Ni", "Ni", "Ni", "Ni", "Ni", "Ni", "Ni", "Ni", "Ni", "Ni", "Ni", "Ni", "Ni", "Ta", "Ta", "Ta", "Ta", "Ta", "Ta", "Ni", "Ni", "Ni", "Ni", "Ni", "Ni", "Ni", "Ni", "Ni", "Ni", "Ni", "Ni", "Ni", "Ni", "Ni", "Ni", "Ni", "Ni", "Ta", "Ta", "Ta", "Ta", "Ta", "Ta"], "cartesian_positions_angstrom": [[3.957, 8.779, -18.431], [5.408, 0.605, -18.404], [1.072, 0.621, -18.402], [5.404, 6.722, -18.415], [1.079, 6.755, -18.415], [3.979, 2.645, -18.398], [2.502, 10.841, -18.403], [8.304, 8.789, -18.402], [2.522, 4.704, -18.404], [8.317, 2.653, -18.378], [6.837, 10.834, -18.385], [6.849, 4.696, -18.368], [6.123, 8.753, -17.152], [1.814, 8.792, -17.134], [0.358, 4.724, -17.128], [4.662, 4.68, -17.108], [3.246, 6.753, -17.136], [3.236, 0.613, -17.074], [0.315, 10.837, -17.083], [4.624, 10.803, -17.079], [7.574, 0.612, -17.046], [6.158, 2.638, -17.058], [1.856, 2.676, -17.05], [7.588, 6.759, -16.991], [5.38, 0.58, -15.86], [1.076, 0.646, -15.847], [5.417, 6.729, -15.803], [1.08, 6.776, -15.787], [8.307, 8.85, -15.771], [6.842, 4.656, -15.754], [8.416, 2.695, -15.754], [6.706, 10.766, -15.735], [2.391, 10.801, -15.714], [4.053, 2.665, -15.713], [3.996, 8.844, -15.671], [2.512, 4.673, -15.637], [3.252, 6.795, -14.737], [6.395, 2.285, -14.594], [1.933, 2.468, -14.555], [6.304, 8.531, -14.428], [0.099, 11.156, -14.362], [1.642, 8.792, -14.341], [4.501, 11.051, -14.34], [0.213, 4.864, -14.219], [4.797, 4.616, -14.092], [2.184, 1.571, -12.014], [6.53, 1.565, -11.991], [2.154, 7.717, -11.922], [6.521, 7.704, -11.919], [4.361, 0.047, -11.899], [0.023, 0.049, -11.868], [4.379, 6.158, -11.857], [0.008, 6.158, -11.855], [2.165, 3.048, -9.792], [6.497, 3.076, -9.788], [4.354, 10.748, -9.764], [0.018, 10.728, -9.758], [8.674, 4.579, -9.75], [4.319, 4.588, -9.741], [6.517, 9.221, -9.743], [2.197, 9.226, -9.719], [6.507, 1.543, -7.609], [2.171, 1.537, -7.603], [6.508, 7.666, -7.593], [8.673, 6.128, -7.586], [8.675, 12.274, -7.582], [2.172, 7.66, -7.587], [4.342, 12.277, -7.58], [4.341, 6.132, -7.579], [0.0, 10.731, -5.42], [0.0, 4.599, -5.42], [4.336, 10.731, -5.42], [4.336, 4.599, -5.42], [2.168, 3.066, -5.42], [2.168, 9.198, -5.42], [6.504, 3.066, -5.42], [6.504, 9.198, -5.42], [2.168, 1.533, -3.252], [2.168, 7.665, -3.252], [6.504, 1.533, -3.252], [6.504, 7.665, -3.252], [4.336, 6.132, -3.252], [4.336, 0.0, -3.252], [0.0, 6.132, -3.252], [0.0, 0.0, -3.252], [4.336, 4.599, -1.084], [4.336, 10.731, -1.084], [0.0, 4.599, -1.084], [0.0, 10.731, -1.084], [6.504, 9.198, -1.084], [6.504, 3.066, -1.084], [2.168, 9.198, -1.084], [2.168, 3.066, -1.084], [6.504, 7.665, 1.084], [6.504, 1.533, 1.084], [2.168, 7.665, 1.084], [2.168, 1.533, 1.084], [0.0, 0.0, 1.084], [0.0, 6.132, 1.084], [4.336, 0.0, 1.084], [4.336, 6.132, 1.084], [0.0, 10.731, 3.252], [0.0, 4.599, 3.252], [4.336, 10.731, 3.252], [4.336, 4.599, 3.252], [2.168, 3.066, 3.252], [2.168, 9.198, 3.252], [6.504, 3.066, 3.252], [6.504, 9.198, 3.252], [2.168, 1.533, 5.42], [2.168, 7.665, 5.42], [6.504, 1.533, 5.42], [6.504, 7.665, 5.42], [4.336, 6.132, 5.42], [4.336, 0.0, 5.42], [0.0, 6.132, 5.42], [0.0, 0.0, 5.42], [2.187, 9.225, 7.557], [4.308, 4.578, 7.568], [8.662, 4.571, 7.572], [6.507, 9.215, 7.573], [0.006, 10.722, 7.593], [4.345, 10.74, 7.599], [6.487, 3.064, 7.604], [2.153, 3.041, 7.613], [4.375, 6.146, 9.681], [8.672, 6.143, 9.68], [0.013, 0.04, 9.698], [4.351, 0.039, 9.731], [6.514, 7.69, 9.746], [2.143, 7.7, 9.753], [6.519, 1.554, 9.816], [2.173, 1.56, 9.84], [4.786, 4.606, 11.918], [0.201, 4.855, 12.046], [4.494, 11.041, 12.168], [1.632, 8.784, 12.168], [0.09, 11.148, 12.19], [6.295, 8.523, 12.257], [1.92, 2.459, 12.382], [6.385, 2.276, 12.42], [3.244, 6.786, 12.559], [2.5, 4.664, 13.466], [3.988, 8.834, 13.499], [2.382, 10.792, 13.545], [4.041, 2.654, 13.54], [6.697, 10.757, 13.565], [6.83, 4.647, 13.582], [8.405, 2.683, 13.583], [8.298, 8.842, 13.601], [1.073, 6.767, 13.615], [5.408, 6.723, 13.633], [1.065, 0.636, 13.677], [5.37, 0.571, 13.689], [7.58, 6.749, 14.814], [1.846, 2.666, 14.878], [6.147, 2.628, 14.885], [7.563, 0.601, 14.876], [4.615, 10.793, 14.909], [0.306, 10.827, 14.913], [3.225, 0.602, 14.902], [3.237, 6.743, 14.961], [4.65, 4.67, 14.935], [0.347, 4.715, 14.953], [1.805, 8.782, 14.963], [6.114, 8.744, 14.982], [6.84, 4.686, 16.193], [8.308, 2.642, 16.204], [6.83, 10.824, 16.216], [2.513, 4.693, 16.23], [2.493, 10.83, 16.232], [8.296, 8.78, 16.231], [3.968, 2.633, 16.224], [5.396, 6.711, 16.24], [1.071, 6.745, 16.241], [1.063, 0.61, 16.231], [5.398, 0.594, 16.232], [3.949, 8.768, 16.259], [1.783, 8.78, 17.553], [3.229, 0.6, 17.521], [4.68, 4.681, 17.534], [6.123, 8.775, 17.554], [7.566, 0.602, 17.509], [0.339, 4.687, 17.534], [4.668, 10.821, 17.527], [6.135, 2.642, 17.511], [7.566, 6.729, 17.501], [0.328, 10.824, 17.526], [1.792, 2.643, 17.518], [3.232, 6.727, 17.56], [2.505, 10.82, 18.848], [3.96, 2.641, 18.84], [5.406, 6.731, 18.852], [6.842, 10.821, 18.846], [8.296, 2.642, 18.837], [1.058, 6.732, 18.851], [3.956, 8.778, 18.861], [5.402, 0.601, 18.84], [6.848, 4.69, 18.834], [8.289, 8.773, 18.849], [1.063, 0.6, 18.843], [2.508, 4.682, 18.849], [3.228, 6.73, 20.165], [4.678, 10.82, 20.159], [6.125, 2.644, 20.139], [7.567, 6.733, 20.15], [0.342, 10.821, 20.159], [1.786, 2.641, 20.155], [6.124, 8.776, 20.168], [7.569, 0.598, 20.145], [0.339, 4.686, 20.151], [1.784, 8.776, 20.169], [3.229, 0.597, 20.146], [4.676, 4.686, 20.151], [3.954, 8.777, 21.471], [5.4, 0.595, 21.455], [6.846, 4.69, 21.451], [8.294, 8.778, 21.47], [1.068, 0.601, 21.468], [2.507, 4.682, 21.466], [5.396, 6.733, 21.466], [6.852, 10.82, 21.467], [8.297, 2.64, 21.456], [1.059, 6.731, 21.469], [2.515, 10.82, 21.47], [3.949, 2.64, 21.456], [4.674, 4.69, 22.759], [6.122, 8.777, 22.79], [7.572, 0.592, 22.77], [0.341, 4.685, 22.758], [1.786, 8.777, 22.802], [3.231, 0.597, 22.77], [7.56, 6.733, 22.785], [0.355, 10.819, 22.795], [1.786, 2.638, 22.807], [3.219, 6.735, 22.79], [4.685, 10.82, 22.792], [6.123, 2.638, 22.748]]}, "structure_relaxed_in_r2scan": {"lattice_angstrom": [[8.672, 0.0, 0.0], [0.0, 12.264, 0.0], [2.876, -4.091, 42.49]], "species": ["Ni", "Ni", "Ni", "Ni", "Ni", "Ni", "Ni", "Ni", "Ni", "Ni", "Ni", "Ni", "Ta", "Ta", "Ta", "Ta", "Ni", "Ta", "Ni", "Ni", "Ta", "Ni", "Ni", "Ni", "Ni", "Ni", "Ni", "Ni", "Ni", "Ni", "Ni", "Ni", "Ni", "Ni", "Ni", "Ni", "Ga", "Ga", "Ga", "Ga", "Sb", "Ga", "Sb", "Sb", "Sb", "Sb", "Sb", "Sb", "Sb", "Ga", "Ga", "Ga", "Ga", "Ga", "Ga", "Sb", "Sb", "Sb", "Sb", "Ga", "Ga", "Sb", "Sb", "Sb", "Ga", "Ga", "Sb", "Ga", "Ga", "Sb", "Sb", "Sb", "Sb", "Ga", "Ga", "Ga", "Ga", "Sb", "Sb", "Sb", "Sb", "Ga", "Ga", "Ga", "Ga", "Sb", "Sb", "Sb", "Sb", "Ga", "Ga", "Ga", "Ga", "Sb", "Sb", "Sb", "Sb", "Ga", "Ga", "Ga", "Ga", "Sb", "Sb", "Sb", "Sb", "Ga", "Ga", "Ga", "Ga", "Sb", "Sb", "Sb", "Sb", "Ga", "Ga", "Ga", "Ga", "Ga", "Sb", "Sb", "Ga", "Sb", "Sb", "Ga", "Ga", "Ga", "Ga", "Ga", "Ga", "Sb", "Sb", "Sb", "Sb", "Sb", "Sb", "Sb", "Ga", "Sb", "Ga", "Ga", "Ga", "Ga", "Ni", "Ni", "Ni", "Ni", "Ni", "Ni", "Ni", "Ni", "Ni", "Ni", "Ni", "Ni", "Ni", "Ni", "Ni", "Ta", "Ni", "Ni", "Ta", "Ni", "Ta", "Ta", "Ta", "Ta", "Ni", "Ni", "Ni", "Ni", "Ni", "Ni", "Ni", "Ni", "Ni", "Ni", "Ni", "Ni", "Ni", "Ni", "Ni", "Ni", "Ni", "Ni", "Ta", "Ta", "Ta", "Ta", "Ta", "Ta", "Ni", "Ni", "Ni", "Ni", "Ni", "Ni", "Ni", "Ni", "Ni", "Ni", "Ni", "Ni", "Ni", "Ni", "Ni", "Ni", "Ni", "Ni", "Ta", "Ta", "Ta", "Ta", "Ta", "Ta", "Ni", "Ni", "Ni", "Ni", "Ni", "Ni", "Ni", "Ni", "Ni", "Ni", "Ni", "Ni", "Ni", "Ni", "Ni", "Ni", "Ni", "Ni", "Ta", "Ta", "Ta", "Ta", "Ta", "Ta"], "cartesian_positions_angstrom": [[3.971, 8.777, -18.438], [5.41, 0.599, -18.422], [1.069, 0.615, -18.417], [5.414, 6.715, -18.418], [1.092, 6.745, -18.414], [3.976, 2.638, -18.408], [2.507, 10.835, -18.426], [8.32, 8.789, -18.409], [2.526, 4.697, -18.397], [8.312, 2.644, -18.383], [6.843, 10.833, -18.404], [6.852, 4.687, -18.362], [6.142, 8.754, -17.142], [1.829, 8.794, -17.113], [0.361, 4.717, -17.113], [4.674, 4.665, -17.095], [3.268, 6.755, -17.164], [3.226, 0.606, -17.062], [0.322, 10.834, -17.092], [4.634, 10.802, -17.102], [7.568, 0.602, -17.021], [6.142, 2.627, -17.057], [1.837, 2.665, -17.057], [7.611, 6.766, -16.989], [5.366, 0.57, -15.851], [1.079, 0.647, -15.832], [5.436, 6.735, -15.806], [1.096, 6.781, -15.791], [8.316, 8.871, -15.733], [6.849, 4.647, -15.732], [8.376, 2.675, -15.757], [6.7, 10.772, -15.71], [2.386, 10.8, -15.675], [4.022, 2.648, -15.702], [4.012, 8.865, -15.66], [2.525, 4.681, -15.653], [3.274, 6.799, -14.793], [6.342, 2.303, -14.596], [1.884, 2.502, -14.552], [6.304, 8.542, -14.414], [0.107, 11.156, -14.365], [1.657, 8.774, -14.315], [4.505, 11.055, -14.336], [0.237, 4.862, -14.216], [4.795, 4.639, -14.088], [2.187, 1.575, -12.03], [6.527, 1.555, -12.006], [2.138, 7.728, -11.901], [6.515, 7.7, -11.921], [4.353, 0.026, -11.913], [0.027, 0.036, -11.885], [4.36, 6.165, -11.852], [0.009, 6.145, -11.856], [2.159, 3.037, -9.801], [6.493, 3.062, -9.803], [4.35, 10.747, -9.759], [0.011, 10.735, -9.755], [8.67, 4.573, -9.744], [4.314, 4.584, -9.738], [6.513, 9.218, -9.748], [2.188, 9.23, -9.706], [6.505, 1.545, -7.609], [2.17, 1.538, -7.602], [6.507, 7.666, -7.593], [8.669, 6.125, -7.59], [8.673, 12.276, -7.586], [2.17, 7.656, -7.579], [4.341, 12.276, -7.584], [4.341, 6.131, -7.583], [0.0, 10.731, -5.42], [0.0, 4.599, -5.42], [4.336, 10.731, -5.42], [4.336, 4.599, -5.42], [2.168, 3.066, -5.42], [2.168, 9.198, -5.42], [6.504, 3.066, -5.42], [6.504, 9.198, -5.42], [2.168, 1.533, -3.252], [2.168, 7.665, -3.252], [6.504, 1.533, -3.252], [6.504, 7.665, -3.252], [4.336, 6.132, -3.252], [4.336, 0.0, -3.252], [0.0, 6.132, -3.252], [0.0, 0.0, -3.252], [4.336, 4.599, -1.084], [4.336, 10.731, -1.084], [0.0, 4.599, -1.084], [0.0, 10.731, -1.084], [6.504, 9.198, -1.084], [6.504, 3.066, -1.084], [2.168, 9.198, -1.084], [2.168, 3.066, -1.084], [6.504, 7.665, 1.084], [6.504, 1.533, 1.084], [2.168, 7.665, 1.084], [2.168, 1.533, 1.084], [0.0, 0.0, 1.084], [0.0, 6.132, 1.084], [4.336, 0.0, 1.084], [4.336, 6.132, 1.084], [0.0, 10.731, 3.252], [0.0, 4.599, 3.252], [4.336, 10.731, 3.252], [4.336, 4.599, 3.252], [2.168, 3.066, 3.252], [2.168, 9.198, 3.252], [6.504, 3.066, 3.252], [6.504, 9.198, 3.252], [2.168, 1.533, 5.42], [2.168, 7.665, 5.42], [6.504, 1.533, 5.42], [6.504, 7.665, 5.42], [4.336, 6.132, 5.42], [4.336, 0.0, 5.42], [0.0, 6.132, 5.42], [0.0, 0.0, 5.42], [2.18, 9.231, 7.548], [4.308, 4.574, 7.565], [8.661, 4.566, 7.567], [6.506, 9.211, 7.579], [0.002, 10.731, 7.59], [4.344, 10.743, 7.595], [6.487, 3.05, 7.618], [2.15, 3.03, 7.622], [4.352, 6.156, 9.678], [8.671, 6.133, 9.681], [0.016, 0.033, 9.717], [4.344, 0.027, 9.744], [6.508, 7.69, 9.75], [2.128, 7.717, 9.732], [6.518, 1.555, 9.831], [2.175, 1.572, 9.855], [4.777, 4.633, 11.916], [0.22, 4.858, 12.045], [4.495, 11.05, 12.164], [1.646, 8.772, 12.143], [0.094, 11.154, 12.195], [6.3, 8.532, 12.244], [1.871, 2.498, 12.379], [6.328, 2.298, 12.422], [3.261, 6.796, 12.623], [2.509, 4.677, 13.48], [4.004, 8.863, 13.485], [2.375, 10.796, 13.501], [4.007, 2.643, 13.531], [6.687, 10.766, 13.539], [6.83, 4.639, 13.558], [8.36, 2.671, 13.585], [8.308, 8.872, 13.562], [1.084, 6.778, 13.619], [5.42, 6.73, 13.636], [1.066, 0.644, 13.662], [5.353, 0.566, 13.679], [7.598, 6.764, 14.811], [1.823, 2.661, 14.885], [6.128, 2.621, 14.884], [7.554, 0.596, 14.85], [4.623, 10.798, 14.932], [0.314, 10.832, 14.924], [3.213, 0.599, 14.892], [3.254, 6.75, 14.992], [4.658, 4.661, 14.923], [0.346, 4.713, 14.939], [1.821, 8.791, 14.94], [6.132, 8.75, 14.972], [6.838, 4.682, 16.188], [8.298, 2.639, 16.211], [6.833, 10.828, 16.235], [2.51, 4.69, 16.225], [2.495, 10.83, 16.258], [8.311, 8.787, 16.234], [3.96, 2.632, 16.235], [5.401, 6.711, 16.244], [1.079, 6.742, 16.239], [1.056, 0.61, 16.248], [5.396, 0.594, 16.252], [3.961, 8.772, 16.266], [1.792, 8.78, 17.558], [3.228, 0.601, 17.53], [4.676, 4.679, 17.536], [6.133, 8.776, 17.558], [7.566, 0.602, 17.52], [0.336, 4.686, 17.533], [4.673, 10.82, 17.527], [6.133, 2.645, 17.503], [7.574, 6.73, 17.483], [0.33, 10.822, 17.525], [1.788, 2.645, 17.511], [3.236, 6.728, 17.557], [2.506, 10.819, 18.857], [3.958, 2.639, 18.841], [5.41, 6.731, 18.848], [6.843, 10.821, 18.855], [8.295, 2.643, 18.838], [1.059, 6.731, 18.848], [3.96, 8.776, 18.87], [5.401, 0.602, 18.849], [6.848, 4.692, 18.832], [8.292, 8.771, 18.854], [1.062, 0.6, 18.851], [2.507, 4.68, 18.85], [3.23, 6.728, 20.164], [4.678, 10.82, 20.168], [6.128, 2.646, 20.145], [7.569, 6.732, 20.147], [0.342, 10.821, 20.167], [1.787, 2.641, 20.162], [6.128, 8.778, 20.172], [7.571, 0.598, 20.156], [0.341, 4.686, 20.149], [1.786, 8.776, 20.172], [3.229, 0.596, 20.156], [4.678, 4.686, 20.149], [3.954, 8.776, 21.475], [5.399, 0.596, 21.461], [6.847, 4.691, 21.448], [8.292, 8.778, 21.475], [1.068, 0.604, 21.477], [2.508, 4.682, 21.464], [5.396, 6.734, 21.464], [6.85, 10.821, 21.48], [8.299, 2.64, 21.464], [1.059, 6.732, 21.468], [2.514, 10.82, 21.482], [3.949, 2.639, 21.462], [4.679, 4.69, 22.758], [6.117, 8.779, 22.793], [7.568, 0.593, 22.778], [0.347, 4.686, 22.759], [1.783, 8.78, 22.802], [3.227, 0.599, 22.781], [7.56, 6.733, 22.793], [0.352, 10.825, 22.812], [1.791, 2.64, 22.828], [3.218, 6.734, 22.8], [4.68, 10.825, 22.809], [6.126, 2.64, 22.757]]}}, {"contact_face": "(100)", "contact_strains_percent": [1.3, -1.6], "area_angstrom2": 79.8, "formula": "Ga39Ni74Sb39Ta24", "electron_barrier_eV": 0.22, "hole_barrier_eV": 0.31, "interface_energy_J_per_m2": 1.06, "rough_electron_barriers_at_the_semiconductors_upper_and_lower_faces_from_the_field_in_its_middle_eV": [0.16, 0.29], "k_mesh": [4, 4, 1], "largest_force_eV_per_angstrom": 0.046, "relaxation_settled": true, "thickest_mixed_layer_angstrom": 0.2, "contact_atoms": 98, "contact_atoms_over_3.6_angstrom_from_the_semiconductors": 66, "structure_from_the_learned_potential": {"lattice_angstrom": [[4.336, 6.132, 0.0], [-8.672, 6.132, 0.0], [1.062, -2.086, 42.795]], "species": ["Ni", "Ni", "Ni", "Ni", "Ta", "Ni", "Ni", "Ni", "Ni", "Ta", "Ta", "Ni", "Ta", "Ta", "Ta", "Ni", "Ni", "Ni", "Ni", "Ni", "Ni", "Ni", "Ni", "Ni", "Ga", "Ga", "Ga", "Sb", "Ni", "Sb", "Sb", "Ga", "Sb", "Sb", "Sb", "Ga", "Ga", "Sb", "Ga", "Sb", "Ga", "Sb", "Ga", "Ga", "Sb", "Ga", "Sb", "Ga", "Sb", "Sb", "Sb", "Sb", "Ga", "Ga", "Ga", "Sb", "Sb", "Sb", "Ga", "Ga", "Ga", "Sb", "Sb", "Sb", "Ga", "Ga", "Ga", "Sb", "Sb", "Sb", "Ga", "Ga", "Ga", "Sb", "Sb", "Sb", "Ga", "Ga", "Ga", "Sb", "Sb", "Sb", "Ga", "Ga", "Ga", "Ga", "Ga", "Sb", "Ga", "Sb", "Sb", "Ga", "Ga", "Sb", "Sb", "Sb", "Ga", "Sb", "Ni", "Sb", "Sb", "Ga", "Ga", "Ga", "Ni", "Ni", "Ni", "Ni", "Ni", "Ni", "Ni", "Ni", "Ni", "Ta", "Ta", "Ta", "Ni", "Ta", "Ta", "Ta", "Ni", "Ni", "Ni", "Ni", "Ni", "Ni", "Ni", "Ni", "Ni", "Ni", "Ni", "Ta", "Ta", "Ta", "Ni", "Ni", "Ni", "Ni", "Ni", "Ni", "Ni", "Ni", "Ni", "Ta", "Ta", "Ta", "Ni", "Ni", "Ni", "Ni", "Ni", "Ni", "Ni", "Ni", "Ni", "Ta", "Ta", "Ta", "Ni", "Ni", "Ni", "Ni", "Ni", "Ni", "Ni", "Ni", "Ni", "Ta", "Ta", "Ta", "Ni", "Ni", "Ni", "Ni", "Ni", "Ni"], "cartesian_positions_angstrom": [[-3.343, 6.99, -17.979], [-0.453, 4.936, -17.957], [-5.515, 3.944, -17.961], [-6.257, 9.027, -17.941], [-3.712, 9.54, -17.95], [-8.412, 5.97, -17.942], [-2.624, 1.888, -17.94], [-2.991, 4.447, -17.958], [-5.908, 6.488, -17.948], [2.049, 5.46, -17.917], [-0.807, 7.504, -17.919], [-0.09, 2.378, -17.911], [-4.44, 5.498, -16.226], [-1.546, 3.45, -16.205], [-7.333, 7.469, -16.178], [-5.199, 10.502, -16.171], [-2.255, 8.533, -16.164], [-1.911, 5.987, -16.155], [-4.807, 7.972, -16.14], [-4.063, 2.937, -16.132], [-1.202, 0.908, -16.111], [-6.921, 4.934, -16.104], [0.612, 6.485, -16.092], [0.98, 3.853, -16.071], [-3.22, 7.191, -14.428], [1.594, 7.966, -14.425], [-6.047, 9.125, -14.382], [-4.304, 11.782, -14.315], [-3.149, 4.608, -14.318], [-0.371, 5.031, -14.198], [-1.265, 9.852, -14.175], [-4.241, 5.762, -12.265], [-6.25, 7.743, -12.025], [-2.24, 7.604, -11.86], [2.085, 7.695, -11.832], [0.089, 0.309, -11.783], [-0.048, 6.139, -11.757], [-4.387, 4.621, -9.811], [-6.404, 9.201, -9.799], [-4.295, 10.813, -9.787], [-2.189, 9.213, -9.741], [0.012, 4.496, -9.726], [-2.245, 3.115, -9.675], [-4.345, 6.124, -7.601], [-6.479, 7.69, -7.604], [-0.002, 6.105, -7.597], [-2.171, 7.65, -7.595], [-8.649, 6.155, -7.577], [2.158, 7.645, -7.574], [-4.336, 4.599, -5.42], [-4.336, 10.731, -5.42], [0.0, 4.599, -5.42], [-2.168, 9.198, -5.42], [-6.504, 9.198, -5.42], [-2.168, 3.066, -5.42], [-2.168, 7.665, -3.252], [-6.504, 7.665, -3.252], [-2.168, 1.533, -3.252], [-4.336, 6.132, -3.252], [-4.336, 12.264, -3.252], [0.0, 6.132, -3.252], [-4.336, 4.599, -1.084], [-4.336, 10.731, -1.084], [0.0, 4.599, -1.084], [-2.168, 9.198, -1.084], [-6.504, 9.198, -1.084], [-2.168, 3.066, -1.084], [-2.168, 7.665, 1.084], [-6.504, 7.665, 1.084], [-2.168, 1.533, 1.084], [-4.336, 6.132, 1.084], [4.336, 6.132, 1.084], [0.0, 6.132, 1.084], [-4.336, 4.599, 3.252], [-4.336, 10.731, 3.252], [0.0, 4.599, 3.252], [-2.168, 9.198, 3.252], [-6.504, 9.198, 3.252], [-2.168, 3.066, 3.252], [-2.168, 7.665, 5.42], [-6.504, 7.665, 5.42], [-2.168, 1.533, 5.42], [-4.336, 6.132, 5.42], [4.336, 6.132, 5.42], [0.0, 6.132, 5.42], [2.112, 3.132, 7.537], [-2.076, 9.257, 7.543], [-4.322, 10.668, 7.552], [-2.189, 3.043, 7.594], [-4.272, 4.67, 7.626], [-0.074, 4.598, 7.631], [-4.285, 6.436, 9.606], [-4.336, 12.238, 9.635], [2.097, 7.489, 9.674], [-6.578, 7.698, 9.683], [-2.041, 7.884, 9.839], [-0.092, 5.98, 9.9], [-0.832, 3.698, 12.008], [-1.083, 6.378, 12.102], [-4.38, 11.151, 12.098], [-3.927, 5.661, 12.125], [-1.452, 9.101, 12.23], [1.347, 7.24, 12.247], [-6.765, 7.866, 12.316], [2.714, 5.965, 13.937], [-2.999, 9.954, 13.942], [-2.258, 4.894, 13.953], [-5.175, 6.996, 13.957], [0.632, 2.922, 13.975], [-7.724, 6.441, 13.971], [-4.846, 4.35, 13.982], [-1.919, 2.382, 13.985], [-0.16, 7.958, 13.992], [-2.662, 7.438, 14.047], [0.264, 5.443, 14.048], [-5.533, 9.537, 14.049], [-4.103, 8.486, 15.77], [-0.483, 1.337, 15.764], [-3.369, 3.374, 15.771], [-6.27, 5.419, 15.767], [1.7, 4.407, 15.787], [-1.211, 6.438, 15.795], [-6.626, 7.974, 15.78], [-3.728, 5.931, 15.794], [-4.458, 11.041, 15.793], [-1.577, 8.995, 15.799], [-0.834, 3.906, 15.8], [1.327, 6.959, 15.811], [-3.013, 10.02, 17.602], [2.775, 5.932, 17.605], [-0.123, 7.978, 17.608], [-5.542, 9.504, 17.614], [0.243, 5.421, 17.628], [-2.656, 7.465, 17.621], [-7.711, 6.441, 17.598], [-1.923, 2.358, 17.606], [-4.82, 4.401, 17.601], [-5.181, 6.952, 17.597], [0.605, 2.866, 17.6], [-2.288, 4.911, 17.61], [-6.623, 7.974, 19.411], [-0.84, 3.887, 19.415], [-3.735, 5.934, 19.414], [-0.48, 1.33, 19.406], [-3.374, 3.376, 19.408], [-6.266, 5.419, 19.404], [1.688, 4.395, 19.416], [-1.207, 6.443, 19.417], [-4.098, 8.485, 19.416], [-4.457, 11.039, 19.412], [1.328, 6.954, 19.416], [-1.569, 8.997, 19.414], [2.774, 5.929, 21.225], [-0.12, 7.976, 21.222], [-3.014, 10.02, 21.224], [0.244, 5.417, 21.228], [-2.654, 7.463, 21.234], [-5.542, 9.505, 21.232], [-1.925, 2.351, 21.223], [-4.823, 4.399, 21.22], [-7.71, 6.438, 21.22], [0.605, 2.86, 21.224], [-2.288, 4.909, 21.223], [-5.183, 6.952, 21.225], [-0.835, 3.881, 23.027], [-3.74, 5.93, 23.031], [-6.625, 7.971, 23.036], [-3.375, 3.375, 23.009], [-6.274, 5.419, 23.021], [-0.478, 1.321, 23.021], [-1.197, 6.44, 23.029], [-4.103, 8.488, 23.041], [1.688, 4.394, 23.036], [1.329, 6.953, 23.033], [-1.57, 8.999, 23.03], [-4.46, 11.035, 23.045]]}, "structure_relaxed_in_r2scan": {"lattice_angstrom": [[4.336, 6.132, 0.0], [-8.672, 6.132, 0.0], [1.057, -2.094, 42.757]], "species": ["Ni", "Ni", "Ni", "Ni", "Ta", "Ni", "Ni", "Ni", "Ni", "Ta", "Ta", "Ni", "Ta", "Ta", "Ta", "Ni", "Ni", "Ni", "Ni", "Ni", "Ni", "Ni", "Ni", "Ni", "Ga", "Ga", "Ga", "Sb", "Ni", "Sb", "Sb", "Ga", "Sb", "Sb", "Sb", "Ga", "Ga", "Sb", "Ga", "Sb", "Ga", "Sb", "Ga", "Ga", "Sb", "Ga", "Sb", "Ga", "Sb", "Sb", "Sb", "Sb", "Ga", "Ga", "Ga", "Sb", "Sb", "Sb", "Ga", "Ga", "Ga", "Sb", "Sb", "Sb", "Ga", "Ga", "Ga", "Sb", "Sb", "Sb", "Ga", "Ga", "Ga", "Sb", "Sb", "Sb", "Ga", "Ga", "Ga", "Sb", "Sb", "Sb", "Ga", "Ga", "Ga", "Ga", "Ga", "Sb", "Ga", "Sb", "Sb", "Ga", "Ga", "Sb", "Sb", "Sb", "Ga", "Sb", "Ni", "Sb", "Sb", "Ga", "Ga", "Ga", "Ni", "Ni", "Ni", "Ni", "Ni", "Ni", "Ni", "Ni", "Ni", "Ta", "Ta", "Ta", "Ni", "Ta", "Ta", "Ta", "Ni", "Ni", "Ni", "Ni", "Ni", "Ni", "Ni", "Ni", "Ni", "Ni", "Ni", "Ta", "Ta", "Ta", "Ni", "Ni", "Ni", "Ni", "Ni", "Ni", "Ni", "Ni", "Ni", "Ta", "Ta", "Ta", "Ni", "Ni", "Ni", "Ni", "Ni", "Ni", "Ni", "Ni", "Ni", "Ta", "Ta", "Ta", "Ni", "Ni", "Ni", "Ni", "Ni", "Ni", "Ni", "Ni", "Ni", "Ta", "Ta", "Ta", "Ni", "Ni", "Ni", "Ni", "Ni", "Ni"], "cartesian_positions_angstrom": [[-3.339, 7.01, -17.946], [-0.441, 4.954, -17.926], [-5.508, 3.961, -17.928], [-6.248, 9.039, -17.915], [-3.713, 9.557, -17.939], [-8.403, 5.987, -17.913], [-2.621, 1.897, -17.912], [-2.987, 4.458, -17.934], [-5.9, 6.504, -17.933], [2.06, 5.468, -17.904], [-0.801, 7.514, -17.913], [-0.078, 2.389, -17.903], [-4.429, 5.531, -16.19], [-1.539, 3.448, -16.198], [-7.32, 7.507, -16.164], [-5.185, 10.53, -16.159], [-2.246, 8.55, -16.166], [-1.889, 6.005, -16.14], [-4.792, 7.988, -16.114], [-4.07, 2.953, -16.128], [-1.198, 0.91, -16.097], [-6.933, 4.956, -16.101], [0.617, 6.5, -16.069], [0.986, 3.89, -16.053], [-3.179, 7.228, -14.418], [1.595, 7.987, -14.413], [-5.989, 9.157, -14.367], [-4.306, 11.822, -14.32], [-3.111, 4.616, -14.304], [-0.376, 5.051, -14.206], [-1.273, 9.886, -14.2], [-4.216, 5.733, -12.234], [-6.241, 7.721, -12.027], [-2.277, 7.534, -11.828], [2.076, 7.653, -11.835], [0.102, 0.302, -11.77], [-0.063, 6.117, -11.741], [-4.421, 4.596, -9.805], [-6.419, 9.183, -9.81], [-4.31, 10.801, -9.777], [-2.213, 9.187, -9.746], [-0.004, 4.475, -9.712], [-2.265, 3.1, -9.701], [-4.354, 6.112, -7.61], [-6.48, 7.69, -7.601], [-0.01, 6.101, -7.604], [-2.185, 7.641, -7.589], [-8.655, 6.156, -7.585], [2.15, 7.648, -7.582], [-4.336, 4.599, -5.42], [-4.336, 10.731, -5.42], [0.0, 4.599, -5.42], [-2.168, 9.198, -5.42], [-6.504, 9.198, -5.42], [-2.168, 3.066, -5.42], [-2.168, 7.665, -3.252], [-6.504, 7.665, -3.252], [-2.168, 1.533, -3.252], [-4.336, 6.132, -3.252], [-4.336, 12.264, -3.252], [0.0, 6.132, -3.252], [-4.336, 4.599, -1.084], [-4.336, 10.731, -1.084], [0.0, 4.599, -1.084], [-2.168, 9.198, -1.084], [-6.504, 9.198, -1.084], [-2.168, 3.066, -1.084], [-2.168, 7.665, 1.084], [-6.504, 7.665, 1.084], [-2.168, 1.533, 1.084], [-4.336, 6.132, 1.084], [4.336, 6.132, 1.084], [0.0, 6.132, 1.084], [-4.336, 4.599, 3.252], [-4.336, 10.731, 3.252], [0.0, 4.599, 3.252], [-2.168, 9.198, 3.252], [-6.504, 9.198, 3.252], [-2.168, 3.066, 3.252], [-2.168, 7.665, 5.42], [-6.504, 7.665, 5.42], [-2.168, 1.533, 5.42], [-4.336, 6.132, 5.42], [4.336, 6.132, 5.42], [0.0, 6.132, 5.42], [2.1, 3.114, 7.559], [-2.072, 9.256, 7.541], [-4.332, 10.648, 7.525], [-2.193, 3.018, 7.61], [-4.265, 4.668, 7.619], [-0.089, 4.593, 7.624], [-4.269, 6.439, 9.606], [-4.347, 12.199, 9.617], [2.081, 7.447, 9.679], [-6.594, 7.665, 9.695], [-2.055, 7.93, 9.852], [-0.131, 5.998, 9.877], [-0.837, 3.704, 12.032], [-1.048, 6.396, 12.106], [-4.386, 11.173, 12.112], [-3.946, 5.672, 12.14], [-1.403, 9.133, 12.239], [1.38, 7.263, 12.263], [-6.784, 7.848, 12.318], [2.75, 5.971, 13.941], [-3.006, 9.98, 13.939], [-2.263, 4.901, 13.949], [-5.175, 6.977, 13.956], [0.616, 2.917, 13.976], [-7.723, 6.433, 13.967], [-4.841, 4.361, 13.992], [-1.916, 2.39, 13.996], [-0.144, 7.958, 14.004], [-2.654, 7.459, 14.045], [0.291, 5.451, 14.041], [-5.541, 9.524, 14.042], [-4.102, 8.494, 15.768], [-0.478, 1.335, 15.771], [-3.367, 3.38, 15.779], [-6.271, 5.418, 15.772], [1.709, 4.408, 15.792], [-1.208, 6.433, 15.781], [-6.625, 7.976, 15.767], [-3.728, 5.936, 15.773], [-4.453, 11.045, 15.779], [-1.574, 8.994, 15.785], [-0.83, 3.908, 15.779], [1.329, 6.966, 15.796], [-3.013, 10.018, 17.596], [2.772, 5.932, 17.598], [-0.122, 7.978, 17.597], [-5.537, 9.508, 17.607], [0.243, 5.424, 17.618], [-2.652, 7.465, 17.607], [-7.711, 6.445, 17.594], [-1.919, 2.362, 17.598], [-4.817, 4.401, 17.599], [-5.179, 6.952, 17.589], [0.608, 2.87, 17.591], [-2.284, 4.918, 17.598], [-6.622, 7.976, 19.402], [-0.84, 3.89, 19.406], [-3.735, 5.935, 19.405], [-0.479, 1.334, 19.401], [-3.372, 3.377, 19.402], [-6.264, 5.424, 19.399], [1.691, 4.4, 19.405], [-1.205, 6.446, 19.407], [-4.096, 8.487, 19.405], [-4.456, 11.041, 19.407], [1.327, 6.955, 19.409], [-1.57, 8.997, 19.405], [2.775, 5.933, 21.211], [-0.121, 7.978, 21.211], [-3.012, 10.021, 21.207], [0.246, 5.421, 21.216], [-2.652, 7.467, 21.216], [-5.542, 9.51, 21.214], [-1.921, 2.356, 21.211], [-4.821, 4.403, 21.206], [-7.71, 6.442, 21.209], [0.605, 2.864, 21.208], [-2.289, 4.91, 21.206], [-5.183, 6.953, 21.21], [-0.838, 3.882, 23.018], [-3.74, 5.933, 23.015], [-6.625, 7.974, 23.02], [-3.372, 3.381, 22.997], [-6.273, 5.422, 23.003], [-0.476, 1.328, 23.011], [-1.195, 6.448, 23.014], [-4.104, 8.49, 23.019], [1.69, 4.398, 23.018], [1.332, 6.96, 23.02], [-1.568, 9.005, 23.013], [-4.459, 11.038, 23.028]]}}, {"contact_face": "(101)", "contact_strains_percent": [5.2, -2.6], "area_angstrom2": 106.4, "formula": "Ga51Ni90Sb52Ta28", "electron_barrier_eV": 0.32, "hole_barrier_eV": 0.22, "interface_energy_J_per_m2": 0.86, "k_mesh": [4, 2, 1], "largest_force_eV_per_angstrom": 0.08, "relaxation_settled": true, "thickest_mixed_layer_angstrom": 0.0, "contact_atoms": 118, "contact_atoms_over_3.6_angstrom_from_the_semiconductors": 70, "structure_from_the_learned_potential": {"lattice_angstrom": [[-8.672, 0.0, 0.0], [-4.336, -12.264, 0.0], [1.881, -4.149, 41.01]], "species": ["Ni", "Ni", "Ni", "Ni", "Ni", "Ni", "Ni", "Ni", "Ni", "Ni", "Ni", "Ni", "Ni", "Ni", "Ta", "Ta", "Ta", "Ta", "Ta", "Ta", "Ta", "Ni", "Ni", "Ni", "Ni", "Ni", "Ni", "Ni", "Ni", "Ni", "Ni", "Ni", "Ni", "Ni", "Ni", "Ga", "Ga", "Ga", "Sb", "Sb", "Sb", "Sb", "Sb", "Sb", "Sb", "Sb", "Ga", "Ga", "Ga", "Ga", "Ga", "Sb", "Ga", "Ga", "Ga", "Sb", "Sb", "Sb", "Sb", "Ga", "Sb", "Sb", "Sb", "Ga", "Ga", "Ga", "Sb", "Sb", "Sb", "Sb", "Ga", "Ga", "Ga", "Ga", "Sb", "Sb", "Sb", "Sb", "Ga", "Ga", "Ga", "Ga", "Sb", "Sb", "Sb", "Sb", "Ga", "Ga", "Ga", "Ga", "Sb", "Sb", "Sb", "Sb", "Ga", "Ga", "Ga", "Ga", "Sb", "Sb", "Sb", "Sb", "Ga", "Ga", "Ga", "Ga", "Sb", "Sb", "Sb", "Sb", "Ga", "Ga", "Ga", "Ga", "Sb", "Sb", "Ga", "Sb", "Ga", "Ga", "Sb", "Ga", "Ga", "Ga", "Ga", "Sb", "Sb", "Ga", "Sb", "Sb", "Sb", "Sb", "Sb", "Sb", "Ga", "Ga", "Ga", "Ga", "Ni", "Ni", "Ni", "Ni", "Ni", "Ni", "Ni", "Ni", "Ni", "Ni", "Ni", "Ni", "Ni", "Ta", "Ta", "Ta", "Ta", "Ta", "Ta", "Ta", "Ni", "Ni", "Ni", "Ni", "Ni", "Ni", "Ni", "Ni", "Ni", "Ni", "Ni", "Ni", "Ni", "Ni", "Ni", "Ni", "Ni", "Ni", "Ni", "Ni", "Ni", "Ta", "Ta", "Ta", "Ta", "Ta", "Ta", "Ta", "Ni", "Ni", "Ni", "Ni", "Ni", "Ni", "Ni", "Ni", "Ni", "Ni", "Ni", "Ni", "Ni", "Ni", "Ni", "Ni", "Ni", "Ni", "Ni", "Ni", "Ni", "Ta", "Ta", "Ta", "Ta", "Ta", "Ta", "Ta", "Ni", "Ni", "Ni", "Ni", "Ni", "Ni", "Ni"], "cartesian_positions_angstrom": [[-7.978, -7.343, -18.304], [-8.012, -3.826, -18.303], [-3.666, -5.606, -18.298], [-3.669, -9.083, -18.296], [-8.01, -10.854, -18.293], [-7.986, -0.352, -18.286], [-3.652, -2.078, -18.286], [-5.386, -3.849, -17.507], [-5.396, -7.337, -17.514], [-9.723, -9.111, -17.502], [-1.055, -2.082, -17.501], [-9.712, -5.583, -17.501], [-5.379, -10.836, -17.489], [-5.38, -0.346, -17.485], [-11.444, -10.836, -16.745], [-2.771, -3.861, -16.734], [-7.113, -5.546, -16.723], [-2.767, -0.299, -16.704], [-7.119, -9.12, -16.707], [-2.775, -7.352, -16.688], [-7.124, -2.134, -16.672], [-8.937, -7.353, -15.961], [-4.607, -2.177, -15.903], [-0.26, -0.312, -15.902], [-4.605, -9.084, -15.88], [-4.601, -5.575, -15.876], [-8.931, -3.823, -15.838], [-8.934, -10.824, -15.826], [-6.449, -7.329, -15.11], [-6.468, -0.347, -15.09], [-2.108, -2.084, -15.066], [-2.096, -5.588, -15.032], [-10.826, -9.129, -14.908], [-6.46, -10.786, -14.835], [-6.459, -3.857, -14.771], [-4.028, -10.823, -14.332], [-8.327, -5.67, -14.328], [-3.977, -3.855, -14.245], [-4.026, -0.507, -14.145], [-4.023, -7.336, -14.065], [-8.336, -8.895, -14.016], [-8.363, -1.94, -13.992], [-6.43, -4.481, -12.143], [-10.861, -10.611, -12.091], [-6.28, -10.764, -12.075], [-2.304, -4.412, -12.027], [-8.744, -5.975, -11.925], [-8.525, -0.155, -11.751], [-4.351, -6.052, -11.658], [-8.608, -12.0, -11.626], [-6.477, -9.193, -9.883], [-8.677, -7.651, -9.865], [-6.468, -3.109, -9.83], [-10.862, -9.188, -9.822], [-2.22, -3.02, -9.755], [-4.369, -1.489, -9.692], [-4.338, -7.68, -9.648], [-8.644, -1.632, -9.624], [-6.51, -10.699, -7.641], [-8.661, -6.158, -7.625], [-6.497, -4.602, -7.615], [-10.836, -10.702, -7.614], [-2.16, -4.601, -7.607], [-4.334, -12.235, -7.56], [-8.674, -12.224, -7.542], [-4.333, -6.106, -7.535], [-8.672, -7.665, -5.42], [-4.336, -7.665, -5.42], [-4.336, -1.533, -5.42], [-8.672, -1.533, -5.42], [-6.504, -3.066, -5.42], [-2.168, -3.066, -5.42], [-6.504, -9.198, -5.42], [-10.84, -9.198, -5.42], [-6.504, -4.599, -3.252], [-2.168, -4.599, -3.252], [-6.504, -10.731, -3.252], [-10.84, -10.731, -3.252], [-4.336, 0.0, -3.252], [0.0, 0.0, -3.252], [-4.336, -6.132, -3.252], [-8.672, -6.132, -3.252], [-4.336, -1.533, -1.084], [-8.672, -1.533, -1.084], [-4.336, -7.665, -1.084], [-8.672, -7.665, -1.084], [-6.504, -9.198, -1.084], [-10.84, -9.198, -1.084], [-2.168, -3.066, -1.084], [-6.504, -3.066, -1.084], [-6.504, -10.731, 1.084], [-10.84, -10.731, 1.084], [-2.168, -4.599, 1.084], [-6.504, -4.599, 1.084], [-4.336, -6.132, 1.084], [-8.672, -6.132, 1.084], [0.0, 0.0, 1.084], [-4.336, 0.0, 1.084], [-4.336, -7.665, 3.252], [-8.672, -7.665, 3.252], [-8.672, -1.533, 3.252], [-4.336, -1.533, 3.252], [-2.168, -3.066, 3.252], [-6.504, -3.066, 3.252], [-10.84, -9.198, 3.252], [-6.504, -9.198, 3.252], [-2.168, -4.599, 5.42], [-6.504, -4.599, 5.42], [-10.84, -10.731, 5.42], [-6.504, -10.731, 5.42], [0.0, 0.0, 5.42], [-4.336, 0.0, 5.42], [-8.672, -6.132, 5.42], [-4.336, -6.132, 5.42], [-4.333, -7.825, 7.452], [-4.325, -1.525, 7.546], [-6.488, -3.013, 7.557], [-8.653, -7.675, 7.58], [-10.792, -9.23, 7.612], [-2.189, -3.06, 7.622], [-8.681, -1.5, 7.657], [-6.525, -9.276, 7.668], [-8.721, -5.886, 9.498], [-4.358, -6.34, 9.546], [-8.688, -12.156, 9.572], [-6.383, -4.632, 9.657], [-2.346, -4.614, 9.81], [-12.999, -12.236, 9.856], [-10.774, -10.578, 9.93], [-6.598, -10.594, 10.038], [-8.975, -2.337, 11.87], [-4.721, -7.85, 11.928], [-4.743, -1.027, 12.029], [-8.963, -6.56, 12.046], [-5.371, -4.413, 12.134], [-9.144, -9.811, 12.149], [-4.774, -11.506, 12.253], [-2.574, -4.411, 12.636], [-6.626, -9.791, 12.664], [-10.999, -11.48, 12.946], [-10.986, -7.99, 12.995], [-2.313, -0.967, 13.028], [-6.709, -2.601, 13.045], [-6.655, -6.318, 13.059], [-8.548, -4.466, 13.702], [-4.152, -9.72, 13.762], [-4.18, -2.816, 13.763], [-4.177, -6.116, 13.764], [-8.486, -11.472, 13.806], [-8.462, -8.156, 13.845], [-8.503, -0.911, 13.914], [-5.958, -8.064, 14.617], [-10.306, -6.228, 14.614], [-1.608, -2.718, 14.624], [-5.998, -11.441, 14.665], [-10.331, -9.768, 14.667], [-5.974, -0.924, 14.68], [-6.028, -4.478, 14.705], [-3.375, -7.961, 15.408], [-7.726, -6.264, 15.412], [-3.37, -0.998, 15.427], [-7.728, -2.729, 15.441], [-3.364, -4.473, 15.431], [-12.059, -11.46, 15.464], [-7.704, -9.765, 15.472], [-9.43, -4.489, 16.197], [-5.101, -6.251, 16.202], [-5.089, -2.723, 16.22], [-9.447, -7.984, 16.218], [-5.082, -9.73, 16.246], [-0.789, -0.968, 16.249], [-9.415, -11.489, 16.259], [-6.859, -0.977, 17.067], [-2.513, -2.736, 17.046], [-6.868, -4.491, 17.067], [-2.516, -6.229, 17.036], [-6.849, -7.986, 17.044], [-11.188, -9.722, 17.068], [-6.854, -11.5, 17.075], [-4.269, -0.991, 17.867], [-8.62, -2.733, 17.86], [-4.276, -4.489, 17.849], [-8.615, -6.242, 17.851], [-4.27, -7.972, 17.858], [-8.606, -9.729, 17.874], [-4.271, -11.492, 17.877], [-10.359, -11.491, 18.661], [-1.694, -0.986, 18.665], [-6.03, -2.738, 18.656], [-1.691, -4.489, 18.647], [-6.03, -6.234, 18.65], [-10.364, -7.978, 18.658], [-6.023, -9.734, 18.659], [-7.776, -0.988, 19.477], [-3.436, -2.741, 19.472], [-7.784, -4.483, 19.471], [-3.441, -6.232, 19.471], [-7.77, -7.981, 19.472], [-12.113, -9.729, 19.473], [-7.779, -11.492, 19.477], [-5.19, -0.984, 20.29], [-9.53, -2.737, 20.29], [-5.187, -4.487, 20.283], [-9.524, -6.232, 20.287], [-5.192, -7.98, 20.286], [-9.526, -9.736, 20.291], [-5.189, -11.493, 20.289], [-2.611, -0.979, 21.087], [-6.943, -2.741, 21.093], [-2.609, -4.494, 21.088], [-6.947, -6.226, 21.081], [-11.28, -7.982, 21.09], [-6.945, -9.744, 21.085], [-11.286, -11.491, 21.079], [-8.696, -11.493, 21.896], [-8.699, -0.987, 21.884], [-4.358, -2.742, 21.881], [-8.696, -4.478, 21.894], [-4.363, -6.238, 21.9], [-8.696, -7.986, 21.879], [-4.363, -9.734, 21.876]]}, "structure_relaxed_in_r2scan": {"lattice_angstrom": [[-8.672, 0.0, 0.0], [-4.336, -12.264, 0.0], [1.825, -4.148, 41.012]], "species": ["Ni", "Ni", "Ni", "Ni", "Ni", "Ni", "Ni", "Ni", "Ni", "Ni", "Ni", "Ni", "Ni", "Ni", "Ta", "Ta", "Ta", "Ta", "Ta", "Ta", "Ta", "Ni", "Ni", "Ni", "Ni", "Ni", "Ni", "Ni", "Ni", "Ni", "Ni", "Ni", "Ni", "Ni", "Ni", "Ga", "Ga", "Ga", "Sb", "Sb", "Sb", "Sb", "Sb", "Sb", "Sb", "Sb", "Ga", "Ga", "Ga", "Ga", "Ga", "Sb", "Ga", "Ga", "Ga", "Sb", "Sb", "Sb", "Sb", "Ga", "Sb", "Sb", "Sb", "Ga", "Ga", "Ga", "Sb", "Sb", "Sb", "Sb", "Ga", "Ga", "Ga", "Ga", "Sb", "Sb", "Sb", "Sb", "Ga", "Ga", "Ga", "Ga", "Sb", "Sb", "Sb", "Sb", "Ga", "Ga", "Ga", "Ga", "Sb", "Sb", "Sb", "Sb", "Ga", "Ga", "Ga", "Ga", "Sb", "Sb", "Sb", "Sb", "Ga", "Ga", "Ga", "Ga", "Sb", "Sb", "Sb", "Sb", "Ga", "Ga", "Ga", "Ga", "Sb", "Sb", "Ga", "Sb", "Ga", "Ga", "Sb", "Ga", "Ga", "Ga", "Ga", "Sb", "Sb", "Ga", "Sb", "Sb", "Sb", "Sb", "Sb", "Sb", "Ga", "Ga", "Ga", "Ga", "Ni", "Ni", "Ni", "Ni", "Ni", "Ni", "Ni", "Ni", "Ni", "Ni", "Ni", "Ni", "Ni", "Ta", "Ta", "Ta", "Ta", "Ta", "Ta", "Ta", "Ni", "Ni", "Ni", "Ni", "Ni", "Ni", "Ni", "Ni", "Ni", "Ni", "Ni", "Ni", "Ni", "Ni", "Ni", "Ni", "Ni", "Ni", "Ni", "Ni", "Ni", "Ta", "Ta", "Ta", "Ta", "Ta", "Ta", "Ta", "Ni", "Ni", "Ni", "Ni", "Ni", "Ni", "Ni", "Ni", "Ni", "Ni", "Ni", "Ni", "Ni", "Ni", "Ni", "Ni", "Ni", "Ni", "Ni", "Ni", "Ni", "Ta", "Ta", "Ta", "Ta", "Ta", "Ta", "Ta", "Ni", "Ni", "Ni", "Ni", "Ni", "Ni", "Ni"], "cartesian_positions_angstrom": [[-7.96, -7.346, -18.336], [-7.994, -3.825, -18.312], [-3.648, -5.609, -18.321], [-3.661, -9.082, -18.32], [-7.991, -10.866, -18.311], [-7.966, -0.363, -18.299], [-3.63, -2.08, -18.299], [-5.377, -3.853, -17.51], [-5.396, -7.334, -17.53], [-9.72, -9.125, -17.532], [-1.037, -2.092, -17.496], [-9.704, -5.58, -17.517], [-5.369, -10.84, -17.496], [-5.369, -0.355, -17.493], [-11.444, -10.841, -16.775], [-2.77, -3.864, -16.754], [-7.112, -5.553, -16.737], [-2.744, -0.306, -16.72], [-7.123, -9.116, -16.741], [-2.767, -7.35, -16.719], [-7.114, -2.134, -16.684], [-8.936, -7.374, -16.016], [-4.595, -2.169, -15.915], [-0.249, -0.309, -15.901], [-4.604, -9.068, -15.916], [-4.601, -5.578, -15.896], [-8.928, -3.852, -15.853], [-8.932, -10.838, -15.866], [-6.443, -7.332, -15.121], [-6.452, -0.338, -15.093], [-2.096, -2.093, -15.067], [-2.1, -5.603, -15.052], [-10.821, -9.118, -14.97], [-6.444, -10.798, -14.868], [-6.461, -3.876, -14.798], [-4.019, -10.786, -14.364], [-8.346, -5.767, -14.347], [-3.966, -3.85, -14.273], [-4.009, -0.485, -14.178], [-4.015, -7.319, -14.099], [-8.319, -8.921, -14.066], [-8.327, -1.952, -14.021], [-6.419, -4.428, -12.089], [-10.939, -10.655, -12.056], [-6.247, -10.792, -12.091], [-2.364, -4.384, -11.988], [-8.741, -5.866, -11.958], [-8.564, -0.231, -11.695], [-4.385, -6.065, -11.65], [-8.617, -11.986, -11.65], [-6.492, -9.195, -9.897], [-8.695, -7.618, -9.919], [-6.424, -3.106, -9.792], [-10.872, -9.186, -9.812], [-2.265, -3.016, -9.721], [-4.375, -1.44, -9.667], [-4.35, -7.685, -9.635], [-8.647, -1.689, -9.573], [-6.514, -10.685, -7.639], [-8.665, -6.173, -7.644], [-6.498, -4.612, -7.598], [-10.84, -10.695, -7.603], [-2.166, -4.611, -7.593], [-4.342, -12.229, -7.562], [-8.674, -12.2, -7.523], [-4.338, -6.106, -7.526], [-8.672, -7.665, -5.42], [-4.336, -7.665, -5.42], [-4.336, -1.533, -5.42], [-8.672, -1.533, -5.42], [-6.504, -3.066, -5.42], [-2.168, -3.066, -5.42], [-6.504, -9.198, -5.42], [-10.84, -9.198, -5.42], [-6.504, -4.599, -3.252], [-2.168, -4.599, -3.252], [-6.504, -10.731, -3.252], [-10.84, -10.731, -3.252], [-4.336, 0.0, -3.252], [0.0, 0.0, -3.252], [-4.336, -6.132, -3.252], [-8.672, -6.132, -3.252], [-4.336, -1.533, -1.084], [-8.672, -1.533, -1.084], [-4.336, -7.665, -1.084], [-8.672, -7.665, -1.084], [-6.504, -9.198, -1.084], [-10.84, -9.198, -1.084], [-2.168, -3.066, -1.084], [-6.504, -3.066, -1.084], [-6.504, -10.731, 1.084], [-10.84, -10.731, 1.084], [-2.168, -4.599, 1.084], [-6.504, -4.599, 1.084], [-4.336, -6.132, 1.084], [-8.672, -6.132, 1.084], [0.0, 0.0, 1.084], [-4.336, 0.0, 1.084], [-4.336, -7.665, 3.252], [-8.672, -7.665, 3.252], [-8.672, -1.533, 3.252], [-4.336, -1.533, 3.252], [-2.168, -3.066, 3.252], [-6.504, -3.066, 3.252], [-10.84, -9.198, 3.252], [-6.504, -9.198, 3.252], [-2.168, -4.599, 5.42], [-6.504, -4.599, 5.42], [-10.84, -10.731, 5.42], [-6.504, -10.731, 5.42], [0.0, 0.0, 5.42], [-4.336, 0.0, 5.42], [-8.672, -6.132, 5.42], [-4.336, -6.132, 5.42], [-4.314, -7.851, 7.43], [-4.302, -1.533, 7.541], [-6.476, -3.005, 7.558], [-8.64, -7.646, 7.563], [-10.751, -9.228, 7.592], [-2.16, -3.06, 7.627], [-8.662, -1.465, 7.688], [-6.539, -9.267, 7.648], [-8.717, -5.882, 9.513], [-4.315, -6.395, 9.542], [-8.645, -12.156, 9.562], [-6.33, -4.674, 9.624], [-2.351, -4.603, 9.83], [-12.99, -12.142, 9.879], [-10.716, -10.552, 9.895], [-6.587, -10.545, 9.988], [-9.004, -2.338, 11.891], [-4.731, -7.866, 11.958], [-4.747, -1.001, 12.045], [-8.954, -6.539, 12.076], [-5.476, -4.386, 12.131], [-9.17, -9.811, 12.181], [-4.775, -11.6, 12.282], [-2.6, -4.404, 12.67], [-6.622, -9.831, 12.682], [-10.991, -11.522, 12.972], [-10.978, -7.997, 12.99], [-2.318, -0.98, 13.045], [-6.722, -2.564, 13.054], [-6.65, -6.329, 13.068], [-8.502, -4.49, 13.719], [-4.141, -9.75, 13.766], [-4.181, -2.81, 13.752], [-4.159, -6.127, 13.753], [-8.48, -11.482, 13.821], [-8.452, -8.155, 13.844], [-8.495, -0.937, 13.959], [-5.954, -8.078, 14.635], [-10.3, -6.226, 14.632], [-1.598, -2.724, 14.656], [-5.99, -11.452, 14.687], [-10.319, -9.771, 14.685], [-5.965, -0.932, 14.708], [-6.021, -4.48, 14.719], [-3.372, -7.973, 15.4], [-7.718, -6.278, 15.418], [-3.365, -1.003, 15.436], [-7.717, -2.745, 15.458], [-3.364, -4.477, 15.431], [-12.045, -11.463, 15.473], [-7.7, -9.769, 15.472], [-9.411, -4.501, 16.208], [-5.103, -6.26, 16.201], [-5.084, -2.731, 16.232], [-9.452, -7.984, 16.22], [-5.07, -9.735, 16.254], [-0.788, -0.981, 16.268], [-9.414, -11.493, 16.273], [-6.862, -0.982, 17.07], [-2.516, -2.744, 17.051], [-6.87, -4.503, 17.075], [-2.516, -6.238, 17.033], [-6.847, -7.997, 17.041], [-11.195, -9.726, 17.075], [-6.854, -11.502, 17.084], [-4.278, -1.001, 17.878], [-8.632, -2.744, 17.87], [-4.287, -4.498, 17.85], [-8.626, -6.25, 17.859], [-4.281, -7.974, 17.861], [-8.618, -9.728, 17.876], [-4.279, -11.496, 17.886], [-10.371, -11.495, 18.666], [-1.705, -0.992, 18.67], [-6.044, -2.744, 18.659], [-1.7, -4.498, 18.655], [-6.041, -6.243, 18.652], [-10.377, -7.98, 18.661], [-6.034, -9.734, 18.662], [-7.787, -0.996, 19.478], [-3.445, -2.753, 19.47], [-7.798, -4.49, 19.473], [-3.451, -6.238, 19.471], [-7.78, -7.986, 19.472], [-12.125, -9.728, 19.471], [-7.793, -11.495, 19.473], [-5.204, -0.99, 20.284], [-9.541, -2.748, 20.287], [-5.203, -4.497, 20.276], [-9.534, -6.237, 20.284], [-5.205, -7.981, 20.282], [-9.54, -9.739, 20.286], [-5.201, -11.496, 20.282], [-2.625, -0.987, 21.073], [-6.955, -2.749, 21.09], [-2.625, -4.502, 21.082], [-6.961, -6.23, 21.076], [-11.294, -7.982, 21.086], [-6.961, -9.743, 21.076], [-11.306, -11.492, 21.066], [-8.724, -11.494, 21.89], [-8.727, -0.991, 21.876], [-4.389, -2.75, 21.869], [-8.721, -4.484, 21.895], [-4.392, -6.245, 21.903], [-8.722, -7.988, 21.875], [-4.393, -9.732, 21.869]]}}], "notes_on_the_results": {"notes": ["the chemical potentials given are in the middle of the range that the two crystals allow; the search could add or remove atoms at those, as if from a reservoir, and the interface energy includes what that gained; had the two crystals been their only source, with pure elements left over, the same cells would give about 1.0 J/m², or less if those elements reacted in turn", "at electron barriers under 0.20 eV the Fermi level is inside r²SCAN's own conduction band, whose electrons may hold the barrier up", "the calculated gap is 0.2 to 0.4 eV narrower than the measured one"]}, "run_times": ["structure search with the learned potential PET-MAD, 5 runs (164 to 238 atoms): 965 to 1,617 s each on 16 vCPUs (AMD EPYC).", "r²SCAN relaxation in our DFT code, 3 runs (189 to 238 atoms): 285 to 540 s each on 60 vCPUs (AMD EPYC).", "r²SCAN single point in our DFT code (189 atoms): 1,113 s on 60 vCPUs (AMD EPYC).", "r²SCAN single point in our DFT code, 3 runs (176 to 238 atoms): 221 to 343 s each on 60 vCPUs (AMD EPYC).", "r²SCAN relaxation in our DFT code (176 atoms): 283 s on 16 vCPUs (AMD EPYC)."]}